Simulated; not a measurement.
{"formula": "HoCo3Ga2", "space_group": "P6/mmm", "property": "relaxed structure and formation energy", "method": {"name": "r²SCAN", "program": "our DFT code", "known_error": "On magnetic metals in our tests, it missed measured formation enthalpies by 0.08 eV per atom and volumes by 2% on average. Its competing phases and elements may have used any of our builds. Put on one zero, their energies agreed within 0.13 meV per atom in nine of ten, but about one magnetic run in fifty ended in another state."}, "notes": ["A learned potential took the relaxation's first steps, and DFT finished it. No distortion of lower symmetry was looked for, except any that an order of spins or orbitals brings, so the crystal may be unstable against one.", "The hull is built from a list of measured and predicted phases of these elements, in the same method. Most of those were relaxed by a learned potential and then loosely by DFT, which in a few left the potential's cell as it was.", "The states at the Fermi level are averaged over about 0.1 eV.", "A label such as Ho1 counts that element's sites, in the structure's order.", "The formation energy is relative to hcp Ho (taken without spin, though weak 5d moments would lower that metal by about 20 meV per atom in r²SCAN with 4f frozen), ferromagnetic fcc Co (lower in r²SCAN than its usual form) and α-Ga.", "The relaxed crystal is itself among the listed phases, one from the Materials Project.", "Ho is calculated as trivalent, with its 4f electrons held in the core, so their moment and levels are left out. Its PAW file is pslibrary's, regenerated with an added f projector that was set by agreement with VASP.", "Holding 4f in the core leaves false steps in formation energy from one lanthanide to the next. The energy above the hull mostly cancels these steps. r²SCAN puts the magnetic metals Cr, Fe and Co too low in energy beside many of their compounds, so one that has been made can seem unstable, most of all where that element is among its competing phases. In our tests, the formation energies of CoSb, Co₂P, Zr₂Co, HfCo₂, FeGe, FeSi and Cr₃Si lay about 0.1 to 0.2 eV per atom above measured ones, but those of Pt's alloys with Cr or Fe (CrPt₃, FePt, FePt₃ and Fe₃Pt) lay about as far below. A frozen 4f shell overstates the lanthanides' contraction.", "r²SCAN can give a metal moments that are too large, or that the real one lacks, and can choose the wrong order."], "values": {"formation_energy_eV_per_atom": -0.329, "energy_above_hull_meV_per_atom": 46, "band_gap_eV": 0.0, "states_at_fermi_level_per_eV_per_atom": 0.55, "unenhanced_sommerfeld_coefficient_mJ_per_K2_per_mol_of_atoms": 1.29, "density_g_per_cm3": 9.11, "volume_Å3_per_atom": 14.62, "magnetic_order_without_4f_moments": "antiferromagnetic", "kind_of_order_is_decided_in_this_method": true, "net_moment_without_4f_moments_μB_per_formula_unit": 0.0, "dimensions_of_bonding": 3, "is_polar": false, "nearest_neighbours_Å": {"Co–Co": 2.39, "Co–Ga": 2.45, "Ho–Co": 2.8}, "neighbours": {"Ho1": "6 Co at 2.80 Å and 12 Ga at 3.34 Å", "Ho2": "12 Co (6 at 3.00 and 6 at 3.21 Å) and 6 Ga at 3.03 Å", "Co1": "4 Co at 2.39 Å, 4 Ga at 2.60 Å and 4 Ho at 3.21 Å", "Co2": "4 Co (2 at 2.39 and 2 at 2.80 Å), 4 Ga at 2.45 Å and 3 Ho (1 at 2.80 and 2 at 3.00 Å)", "Ga": "6 Co (4 at 2.45 and 2 at 2.60 Å), 2 Ga at 2.69 Å and 4 Ho (2 at 3.03 and 2 at 3.34 Å)"}, "shortest_distances_of_other_pairs_Å": {"Ho–Ho": 3.98}, "lowest_mixture_of_other_formulas": [{"formula": "HoGa2", "space_group": "P6/mmm", "share_of_atoms": 0.5, "formation_energy_eV_per_atom": -0.751, "structure_is_from": "the Materials Project"}, {"formula": "Co", "share_of_atoms": 0.5}], "energy_above_that_mixture_meV_per_atom": 46}, "structure": {"cell": {"a": 8.739, "c": 3.98}, "sites": [["Ho", "1a", 0, 0, 0], ["Ho", "2d", "1/3", "2/3", 0.5], ["Co", "3f", 0.5, 0, 0], ["Co", "6l", 0.1853, 0.3706, 0], ["Ga", "6k", 0.3076, 0, 0.5]], "relaxed_in": "r²SCAN", "before_relaxation": {"source": "a calculated one from the Materials Project", "space_group": "P6/mmm", "cell": {"a": 8.732, "c": 3.993}, "sites": [["Ho", "1a", 0, 0, 0], ["Ho", "2d", "1/3", "2/3", 0.5], ["Co", "3f", 0.5, 0, 0], ["Co", "6l", 0.1854, 0.3708, 0], ["Ga", "6k", 0.3086, 0, 0.5]]}}, "notes_on_the_results": {"notes": ["Another structure of this formula, one built by analogy with a form of TbCo₃Ga₂, in space group P-62m, lies 17 meV per atom below the crystal. That structure has a formation energy of −0.346 eV per atom and 14.8 Å³ per atom, and is listed with 18 atoms in its primitive cell. On its own mesh of k-points, that structure's gap is zero in r²SCAN."]}, "run_times": {"relaxation_and_ground_state": ["The learned potential PET-OMat, first guess at the structure, which DFT may not use (18 atoms): 9 s on 4 vCPUs (AMD EPYC).", "Our DFT code, r²SCAN single point, 2 runs (18 atoms): 17 s (250 k-points, light settings) and 23 s (54 k-points, spin-polarised) on 4 vCPUs (AMD EPYC).", "Our DFT code, r²SCAN single point, 45 runs (spin-polarised): from 10 s (18 atoms, 360 k-points, light settings) to 3.9 min (36 atoms, 180 k-points, light settings) on 16 vCPUs (AMD EPYC), summing to 42 min.", "Our DFT code, r²SCAN relaxation, 4 runs (spin-polarised): from 35 s (18 atoms, 468 k-points, 4 steps) to 1.9 min (36 atoms, 5×5×5 k-mesh, 6 steps) on 16 vCPUs (AMD EPYC), summing to 3.8 min.", "Our DFT code, r²SCAN single point with band energies (36 atoms, 252 k-points, bands at 68 k-points, spin-polarised): 1.8 min on 16 vCPUs (AMD EPYC).", "Together these used 13 vCPU-hours."]}}